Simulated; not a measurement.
{"formula": "Na8As2S", "space_group": "C2/m", "property": "refractive index and optical absorption", "method": {"name": "r²SCAN by independent particles, moved to HSE06's gap, without excitons, local fields, phonons or spin–orbit coupling", "program": "dft", "known_error": "In our tests on 54 crystals with direct gaps over 1.2 eV, it missed the refractive index measured below the gap by 3% on average, while Abbe numbers were about a quarter too high, and absorption near the edge was often only half the measured."}, "caution": "Some of these results are doubtful; see the notes after them.", "structure": {"cell": {"a": 17.136, "b": 4.896, "c": 6.736, "beta": 112.5}, "sites": [["Na", "4i", 0.0998, 0, 0.4275], ["Na", "4i", 0.1621, 0, 0.9468], ["Na", "4i", 0.2832, 0, 0.6976], ["Na", "4i", 0.4857, 0, 0.2274], ["As", "4i", 0.3338, 0, 0.3268], ["S", "2a", 0, 0, 0]], "relaxed_in": "r²SCAN", "starting_structure": "a calculated one from the Alexandria database"}, "values": {"refractive_index_at_long_wavelengths": 2.51, "electronic_permittivity": 6.31, "refractive_index_at_589_nm": 2.78, "refractive_index_at_589_nm_by_polarisation": {"along b": 2.63, "at 3° from c": 2.81, "nearly perpendicular to the bc plane": 2.9}, "birefringence_at_long_wavelengths": 0.08, "birefringence_at_589_nm": 0.273, "abbe_number": null, "onset_of_direct_absorption_at_1_per_μm_eV": 1.14, "onset_above_band_gap_eV": 0.32, "onset_of_direct_absorption_at_10_per_μm_eV": 2.29, "direct_absorption_at_589_nm_per_μm": 8.4, "efficiency_of_an_ideal_solar_cell_0.5_μm_thick_by_direct_absorption_percent": 22.4}, "ground_state": {"method": "r²SCAN", "program": "dft", "energy_above_hull_meV_per_atom": 36, "magnetic_order": "none"}, "notes_on_the_results": {"notes": ["Every transition is moved up by 0.12 eV, which makes the least direct gap 0.87 eV, as in HSE06. The band gap in HSE06 is 0.82 eV, and without phonons nothing is absorbed between the two.", "The transition across r²SCAN's least direct gap, at Γ, is allowed: its Kane energy 2|p|²/m is 1.49 eV, as a mean over polarisations.", "Some polarisation reaches 1 per μm at 0.91 eV, and at 1.29 eV all of them do, a spread of 0.38 eV. The first polarisation lies along b and the last nearly perpendicular to the bc plane, 90° apart.", "Up to 8 eV, the mean ε₂, smoothed by 0.1 eV, has peaks of 8.7 at 3.3 eV and 6.1 at 5.5 eV.", "Light of 589 nm lies above the direct gap, so the index there is the real part of a complex one, which we haven't tested and which can change fast with the wavelength. The mean index rises by 0.2329 from 656 to 486 nm, for an Abbe number of 7.7, which doesn't count, since the crystal absorbs at or near those wavelengths.", "Sunlight (AM1.5G) offers 53.2 mA/cm² above the band gap of 0.82 eV, of which a film 500 nm thick on a mirror, with no reflection at its front, absorbs 45.7 by direct transitions. With only the radiative loss of a perfect absorber with that gap, a film's efficiency would be 22.4%.", "The onsets share the error of HSE06's gap. In our tests on 27 semiconductors to which it gave under 1 eV, HSE06 missed the measured gap by 0.2 eV on average.", "The remaining notes are on the crystal's structure and ground state.", "At its size, the gap in r²SCAN is typically 20 to 40% too narrow, by our tests, and can be under half the real one."]}, "run_times": {"this_property": ["HSE06 single point (11 atoms, 72 k-points): 15 s on 16 vCPUs (Intel Xeon).", "r²SCAN single point with independent-particle optics (11 atoms, 144 k-points, 103 bands, k·p interpolation between the k-points): 61 s on 4 vCPUs (Intel Xeon).", "r²SCAN single point with independent-particle optics (11 atoms, 144 k-points, 1 k-point for the optics, 17 empty bands): 27 s on 4 vCPUs (Intel Xeon).", "Together these used 9.9 vCPU-minutes."]}}